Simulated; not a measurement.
{"formula": "Na6Ca3U2O12", "space_group": "C2", "property": "Bader charges", "method": {"name": "r²SCAN, with Bader's analysis of the density", "program": "our DFT code", "known_error": "In our tests on over 100 crystals, our DFT code's and VASP's mean charges of an element differed by 0.01 e in the median, and by about 0.3 e at most, in perchlorates, where our DFT code's match a calculation with all the electrons."}, "notes": ["Sites are numbered by element in the order of the structure's list, and are given only where an element's atoms differ by 0.05 e or more.", "A Bader charge is not an oxidation state: in a salt it's usually smaller, and in an alloy it also counts how the atoms share the space.", "Our own script averages the atoms' charges, and gives any maximum of the density on a bond between two like atoms of a non-metal or metalloid to those atoms.", "The values leave out spin–orbit coupling.", "The remaining notes are on the crystal's structure and ground state.", "Where empty 5f levels set the gap, that in r²SCAN can be far narrower than a hybrid functional's, and we haven't tested it against measurement.", "With spin–orbit coupling a gap in r²SCAN is usually too narrow, so it needn't be nearer the real one than the gap without."], "values": {"mean_charges_e": {"Na": 0.87, "Ca": 1.55, "U": 2.89, "O": -1.3}, "charges_of_unlike_sites_e": {"O1": -1.24, "O2": -1.3, "O3": -1.34, "O4": -1.37, "O5": -1.33, "O6": -1.25}, "mean_basin_volumes_Å3": {"Na": 8.6, "Ca": 11.7, "U": 14.4, "O": 17.4}}, "structure": {"cell": {"a": 6.681, "b": 20.25, "c": 5.852, "beta": 124.61}, "sites": [["Na", "2a", 0, 0, 0], ["Na", "2a", 0, 0.1493, 0], ["Na", "2a", 0, 0.3166, 0], ["Na", "2b", 0, 0.2349, 0.5], ["Na", "2b", 0, 0.4021, 0.5], ["Na", "2b", 0, 0.5685, 0.5], ["Ca", "2a", 0, 0.4895, 0], ["Ca", "2a", 0, 0.8236, 0], ["Ca", "2b", 0, 0.738, 0.5], ["U", "2a", 0, 0.6535, 0], ["U", "2b", 0, 0.9079, 0.5], ["O", "4c", 0.2001, 0.6614, 0.4201], ["O", "4c", 0.2004, 0.5786, 0.97], ["O", "4c", 0.2106, 0.83, 0.4862], ["O", "4c", 0.2198, 0.7329, 0.9913], ["O", "4c", 0.2192, 0.9056, 0.9404], ["O", "4c", 0.24, 0.9731, 0.5161]], "relaxed_in": "r²SCAN", "starting_structure": "a calculated one from the Materials Project"}, "ground_state": {"method": "r²SCAN", "program": "our DFT code", "energy_above_hull_meV_per_atom": 37, "magnetic_order": "none"}, "run_times": {"this_property": ["Our DFT code, r²SCAN single point with Bader charges (23 atoms, 135 k-points): 46 s on 16 vCPUs (Intel Xeon)."]}}